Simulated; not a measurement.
{"formula": "ErCo6Ge6", "space_group": "P6/mmm", "property": "optical response and colour of a metal", "method": {"name": "r²SCAN", "program": "our DFT code", "known_error": "In our tests on 21 metals, its reflectance near 633 nm missed the measured one by 4 percentage points in the median, but by 19 to 28 in copper, TiN and AuAl₂, and in an earlier test by 38 in VN."}, "notes": ["The spectrum is that of independent particles, without local fields or spin–orbit coupling. The free electrons' damping isn't calculated, but taken as 0.1 eV. The transitions between bands are smeared by 0.1 eV, and their lifetimes, which would smooth peaks and dips, are left out.", "A reflectance is a flat surface's at normal incidence, and the colour is that of its mirror reflection in daylight. They and ε are means over polarisations. The film is free-standing and has that mean ε, and the sunlight is AM1.5G. The sphere is far smaller than the wavelength, and a value for a range is a mean over photon energy.", "These are the figures of the magnetic order that is given, and can change much with that order. The plasma energy and colour can be far off if the moments are false. Its magnetic order, with its orbitals, has less symmetry than the structure, and so adds to any difference between polarisations. Domains, or warmth, would average that part out. The 4f electrons of Er are held in the core, so every transition from or to them is missing.", "The lowest plasmon is taken as the first energy at which ε₁ rises through zero with an ε₂ under 2, or under 5 if that zero is sharp. The strongest peak of energy loss can lie far higher. Over 8 eV ε₁ often grazes zero, so the plasmon can be many eV wide, and another zero could have counted. Its energy hasn't been tested against measurement.", "The remaining notes are on the crystal's structure and ground state.", "Er is calculated as trivalent, with its 4f electrons held in the core, so their moment and levels are left out. Its PAW file is pslibrary's, regenerated with an added f projector that was set by agreement with VASP.", "r²SCAN puts the magnetic metals Cr, Fe and Co too low in energy beside many of their compounds, so one that has been made can seem unstable, most of all where that element is among its competing phases.", "r²SCAN can give a metal moments that are too large, or that the real one lacks, and can choose the wrong order."], "values": {"unscreened_plasma_energy_of_free_electrons_eV": 2.23, "polarisation_of_plasmon_and_onset": "along c", "lowest_plasmon_eV": 19.23, "interband_onset_eV": null, "reflectance_percent": {"450 nm": 47, "550 nm": 46, "633 nm": 45, "650 nm": 45}, "permittivity_at_633_nm": {"ε1": 6.6, "ε2": 15}, "interband_ε2": {"0.5 eV": 69, "0.75 eV": 54, "1 eV": 39, "1.25 eV": 29, "1.5 eV": 24, "2 eV": 16, "3 eV": 14, "5 eV": 14}, "colour_CIELAB": {"L*": 74, "a*": -1, "b*": -1, "C*": 1}, "sunlight_absorbed_by_an_opaque_piece_percent": 47, "daylight_through_a_10_nm_film_percent": 27, "width_of_hyperbolic_range_eV": null, "absorption_of_a_small_sphere_in_water_um2_per_um3": {"400 to 700 nm": 12, "700 to 1350 nm": 4.8}, "mean_interband_ε2_from_800_to_2500_nm": 43}, "structure": {"cell": {"a": 5.055, "c": 7.765}, "sites": [["Er", "1a", 0, 0, 0], ["Co", "6i", 0.5, 0, 0.2507], ["Ge", "2c", "1/3", "2/3", 0], ["Ge", "2d", "1/3", "2/3", 0.5], ["Ge", "2e", 0, 0, 0.3447]], "relaxed_in": "r²SCAN", "starting_structure": "a calculated one from the Materials Project"}, "ground_state": {"method": "r²SCAN", "program": "our DFT code", "energy_above_hull_meV_per_atom": 67, "magnetic_order_without_4f_moments": "antiferromagnetic"}, "notes_on_the_results": {"notes": ["The free electrons' plasma energy is 2.23 eV (1.7 across c and 3.0 along c). The plasmon is given for light polarised along c, where the crystal conducts best. That polarisation's ε₁ first rises through zero at 0.23 eV, but with an ε₂ of 106 that is too damped to count as a plasmon. The lowest zero that is sharp, or has little loss, is the plasmon at 19.23 eV.", "Up to 8 eV, the mean ε₂ of the transitions between bands has a local peak of 76 at 0.6 eV. For light polarised along c, the ε₂ of the transitions between bands is already over 1 at 0.3 eV, the lowest energy that is looked at, so no onset is given. A clear window, in which it stays under 1 just above the plasmon, is looked for only where the plasmon lies under 5 eV.", "At 633 nm, depending on the polarisation, it reflects 43% across c and 50% along c, a contrast of 7 points.", "The absorption of a small sphere of it in water has no strong, clear peak between 0.5 and 5 eV, but rises to 36 μm² per μm³ by 5 eV. The sphere's plasmon needs ε₁ near −3.5 and a small ε₂.", "From 0.62 eV to 1.86 eV, ε₁ is negative for one polarisation and positive for another, and that is the widest of several such stretches. But to count as hyperbolic it has to be larger in size than ε₂ in both, and no such range is 0.05 eV wide. Within that stretch it comes nearest at 0.92 eV, where ε is 27 + 34i across c and −39 + 60i along c.", "The order of its spins splits polarisations that the structure makes alike, so its contrast between polarisations and any hyperbolic range may owe something to that order, and aren't given as values."]}, "run_times": {"this_property": ["Our DFT code, r²SCAN single point with independent-particle optics (13 atoms, 600 k-points, 90 empty bands, k·p interpolation between the k-points, spin-polarised): 2.4 h on 16 vCPUs (AMD EPYC)."]}}